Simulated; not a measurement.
{"formula": "SrAuIn", "space_group": "Pnma", "property": "surface energy and work function", "of": {"face": "(1 0 1)", "termination": "SrAu, with Sr at 0.27 Å beneath it as cut"}, "method": {"name": "r²SCAN on a slab", "program": "dft", "known_error": "In our r²SCAN tests, work functions were 0.2 eV too low on average and up to 0.7 (37 faces of 16 crystals), and five elements' mean surface energies within 21% of measurement; compounds' are untested."}, "notes": ["The surface stress is rough: in our test on one face of a metal, it went from 0.8 to 1.9 N/m with the mesh and the thickness.", "The cut breaks 10.9 Sr–Au (3.23 to 3.43 Å), 10.9 Sr–In (3.56 to 3.58 Å), 7.3 Sr–Sr (3.95 Å) and 3.6 Au–In (2.88 Å) bonds per nm², for the two new faces together.", "The slab is bare and stoichiometric. A learned potential (PET-OMat) chose its cut and starting positions, from which r²SCAN relaxed it. A reconstruction may have been missed, and no other thickness was tried.", "The values leave out spin–orbit coupling."], "values": {"surface_energy_J_per_m2": 0.61, "work_function_eV": 2.54, "tensile_surface_stress_averaged_over_directions_N_per_m": 0.3, "outer_atoms_move_out_from_slab_middle_A": {"Au": -0.42, "Sr": -0.08}}, "structure": {"cell": {"a": 7.728, "b": 4.798, "c": 8.504}, "sites": [["Sr", "4c", 0.0256, 0.25, 0.1831], ["Au", "4c", 0.2834, 0.25, 0.884], ["In", "4c", 0.1548, 0.25, 0.5663]], "relaxed_in": "r²SCAN", "starting_structure": "a calculated one from the Materials Project", "slab": {"atoms": 24, "thickness_A": 11.4, "surface_cell": {"a": 4.8, "b": 11.49, "gamma": 90.0}}}, "ground_state": {"method": "r²SCAN", "program": "dft", "energy_above_hull_meV_per_atom": 0, "magnetic_order": "none"}, "run_times": {"this_property": ["The learned potential PET-OMat, first guess at the structure, which DFT may not use (12 atoms): 8 s on 4 vCPUs (Intel Xeon).", "The learned potential PET-OMat, screening and relaxations of candidate slabs, 3 runs (at most 112 atoms): from 47 s (1 face) to 2.9 min (14 faces) on 16 vCPUs, summing to 4.5 min.", "r²SCAN relaxation in a fixed cell, 4 runs (24 atoms, cell with vacuum): from 38 s (40 k-points, 4 steps) to 69 s (40 k-points, 5 steps) on 16 vCPUs (AMD EPYC), summing to 3.5 min.", "r²SCAN single point, 7 runs: from 24 s (12 atoms, 672 k-points) to 89 s (24 atoms, 84 k-points, cell with vacuum) on 16 vCPUs (AMD EPYC), summing to 4.9 min.", "Together these used 3.4 vCPU-hours.", "These runs were for 4 cuts of its faces together."]}}